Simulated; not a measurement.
{"formula": "Cs2PtBr2F4", "space_group": "I4/mmm", "property": "band gap", "method": {"name": "HSE06, without phonons or spin–orbit coupling, but for the values that name the coupling", "program": "dft", "known_error": "We have no test on such crystals, and in our tests on nine compounds of Pd, Pt or Ir without moments, none an oxide, fluoride or chloride, HSE06 missed the measured gap by 0.3 eV on average, either way."}, "notes": ["If this gap lies between the filled and the empty d levels of Pt, excitations within that shell can absorb light far below it.", "The change that spin–orbit coupling makes to the gap is from HSE06 made self-consistent with it.", "Coordinates of k are in the reciprocal axes of the conventional cell."], "values": {"band_gap_eV": 2.67, "gap_type": "direct", "valence_top_at": "zone-boundary point k = (0, 0, 1)", "conduction_bottom_at": "zone-boundary point k = (0, 0, 1)", "least_direct_gap_eV": 2.67, "band_gap_with_spin_orbit_eV": 2.49, "least_direct_gap_with_spin_orbit_eV": 2.49}, "structure": {"cell": {"a": 7.118, "c": 8.246}, "sites": [["Cs", "4d", 0, 0.5, 0.25], ["Pt", "2a", 0, 0, 0], ["Br", "4e", 0, 0, 0.2982], ["F", "8h", 0.1948, 0.1948, 0]], "relaxed_in": "r²SCAN+rVV10", "starting_structure": "a calculated one from the Alexandria database"}, "ground_state": {"method": "r²SCAN+rVV10", "program": "dft", "energy_above_hull_meV_per_atom": 37, "band_gap_eV": 1.68, "band_gap_with_spin_orbit_eV": 1.47, "magnetic_order": "none"}, "run_times": {"this_property": ["HSE06 single point with band energies (9 atoms, 75 k-points, bands at 4 k-points): 22 s on 16 vCPUs (Intel Xeon).", "HSE06 single point (9 atoms, 16 k-points): 6 s on 16 vCPUs (Intel Xeon).", "HSE06+SOC single point (9 atoms, 16 k-points): 28 s on 16 vCPUs (Intel Xeon).", "Together these used 15 vCPU-minutes."]}}